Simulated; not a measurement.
{"formula": "La3NpP2N8", "space_group": "P-3m1", "property": "Bader charges", "method": {"name": "r²SCAN, with Bader's analysis of the density", "program": "our DFT code", "known_error": "In our tests on over 100 crystals, our DFT code's and VASP's mean charges of an element differed by 0.01 e in the median, and by about 0.3 e at most, in perchlorates, where our DFT code's match a calculation with all the electrons."}, "notes": ["Sites are numbered by element in the order of the structure's list, and are given only where an element's atoms differ by 0.05 e or more.", "A Bader charge is not an oxidation state: in a salt it's usually smaller, and in an alloy it also counts how the atoms share the space.", "Our own script averages the atoms' charges, and gives any maximum of the density on a bond between two like atoms of a non-metal or metalloid to those atoms.", "The values leave out spin–orbit coupling.", "The remaining notes are on the crystal's structure and ground state.", "A partly filled 5f shell has several states in r²SCAN, and a calculation can end in one that is up to 0.1 eV per atom above the lowest, with another gap and another ranking of the magnetic orders.", "The ground state's moments on neptunium are the spins alone, without the orbital moments that spin–orbit coupling brings. The real moments on neptunium, and their order, may be quite different, or they may vanish.", "r²SCAN puts the filled 5f levels of neptunium too high and the empty ones too low, so the real gap may be much wider than r²SCAN's.", "The ground state's two gaps alone don't show whether spin–orbit coupling has inverted the bands.", "With spin–orbit coupling a gap in r²SCAN is usually too narrow, unless the bands are inverted, so it needn't be nearer the real one than the gap without.", "r²SCAN can choose the wrong magnetic order, or give one to a crystal that really has none."], "caution": "The crystal's structure or ground state is in some doubt; see the notes after the results.", "values": {"mean_charges_e": {"La": 1.98, "Np": 2.33, "P": 3.54, "N": -1.92}, "charges_of_unlike_sites_e": {"La1": 2.06, "La2": 1.94}, "mean_basin_volumes_Å3": {"La": 19.2, "Np": 14.6, "P": 3.5, "N": 14.5}}, "structure": {"cell": {"a": 5.63, "c": 7.103}, "sites": [["La", "1a", 0, 0, 0], ["La", "2d", "1/3", "2/3", 0.3216], ["Np", "1b", 0, 0, 0.5], ["P", "2d", "1/3", "2/3", 0.7862], ["N", "2d", "1/3", "2/3", 0.0106], ["N", "6i", 0.1771, 0.8229, 0.694]], "relaxed_in": "r²SCAN", "starting_structure": "a calculated one from the Alexandria database"}, "ground_state": {"method": "r²SCAN", "program": "our DFT code", "energy_above_hull_meV_per_atom": 26, "magnetic_order": "antiferromagnetic", "kind_of_order_is_decided_in_this_method": false}, "notes_on_the_results": {"notes": ["The remaining notes are on the crystal's structure and ground state.", "The magnetic order is undecided, since the lowest states are too close to rank with confidence.", "The gap depends on the order: in r²SCAN and on the same k-points, another state, with a net moment of 2.0 μB per formula unit, has a gap that is 0.07 eV narrower."]}, "run_times": {"this_property": ["Our DFT code, r²SCAN single point with Bader charges (28 atoms, 144 k-points, spin-polarised): 58 s on 16 vCPUs (Intel Xeon)."]}}